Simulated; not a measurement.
{"formula": "La4Ti5Si4O22", "space_group": "C2/m", "property": "orbital make-up of the electronic states", "method": {"name": "r²SCAN+U (U = 1.4 eV on Ti), with Löwdin's projections of the states", "program": "our DFT code", "known_error": "In our tests on eleven compounds of Cr to Ni, VASP's U, which acts on other orbitals than our DFT code's, gave the d states 1 to 9 points more of the valence edge, in one made the lowest empty state another band's, and moved the d states' centre up by up to 0.4 eV and the anion's p down by up to 0.6 in the five where those were compared, while another choice of orbitals often changes a share by 10 to 60% of itself."}, "notes": ["Our DFT code projects the states on free atoms' orbitals, made orthogonal by Löwdin's method, and our own script averages over energy, so counts and shares are approximate.", "A shell's centre is the mean energy of the middle 80% of its filled states, over all its element's atoms, and its marks are the means around their 10% and 90% points. Its count includes its share of the bonds, so a formally empty shell has one too.", "What a shell has below the lowest energy that is counted, as in the 2s bands of N, O and F, is left out, so its count can be short.", "Energies are from the valence-band top, and states are counted down to −12 eV. A shell may have gaps between its marks, so its centre is a mean and needn't be a level. Weight in a distant band can pull a mark far out, and the centre too.", "The U lowers the filled states of the shell that it acts on and raises the empty ones, so these figures depend on its size.", "The shares of the highest filled and the lowest empty state are means over any states that are degenerate with them. Those within 0.3 eV can differ, since a flatter band nearby can outweigh that state.", "The rest of the states lies in shells that aren't named, such as most elements' outer s, or in no orbital, as between the atoms. Most metals' empty p shells aren't projected on, so their neighbours' counts and shares take in part of that weight.", "The d shell of La is wide enough to take in part of the neighbours' states, so its weight in the filled states can be too high.", "The f shell of La is empty in the free atom, so its count is mixed in from other states, and its weight in the filled states depends much on the projection.", "r²SCAN puts the empty f levels of La too low, so their share of the lowest empty states can be too high.", "The remaining notes are on the crystal's structure and ground state.", "r²SCAN+U can choose the wrong magnetic order, or give one to a crystal that really has none.", "A U can give moments to a compound with one d electron that really has none, as it does the metal SrVO₃, and VO₂, whose ions really pair."], "caution": "The crystal's structure or ground state is in some doubt; see the notes after the results.", "values": {"filled_shells": {"La 5d": {"electrons_per_atom": 1.1, "centre_eV": -5.92, "lower_mark_eV": -8.0, "upper_mark_eV": -4.2}, "La 4f": {"electrons_per_atom": 0.2, "centre_eV": -4.86, "lower_mark_eV": -7.0, "upper_mark_eV": -2.9}, "Ti 3d": {"electrons_per_atom": 2.1, "centre_eV": -4.28, "lower_mark_eV": -7.1, "upper_mark_eV": -0.4}, "Si 3p": {"electrons_per_atom": 0.9, "centre_eV": -7.6, "lower_mark_eV": -9.9, "upper_mark_eV": -5.5}, "O 2p": {"electrons_per_atom": 5.0, "centre_eV": -5.58, "lower_mark_eV": -8.1, "upper_mark_eV": -3.9}}, "shares_within_0.3_eV_of_the_valence_band_top_percent": {"Ti 3d": 78, "O 2p": 18, "La 4f": 2, "La 5d": 1, "the rest": 2}, "shares_within_0.3_eV_of_the_conduction_band_bottom_percent": {"Ti 3d": 75, "O 2p": 11, "La 4f": 7, "La 5d": 4, "the rest": 2}, "shares_of_the_highest_filled_state_percent": {"Ti 3d": 75, "O 2p": 20, "La 4f": 2, "La 5d": 1, "the rest": 2}, "shares_of_the_lowest_empty_state_percent": {"Ti 3d": 73, "La 4f": 10, "O 2p": 9, "La 5d": 7, "the rest": 2}, "other_spins_edge_below_the_valence_band_top_eV": 0.25, "other_spins_edge_above_the_conduction_band_bottom_eV": 0.03, "top_and_bottom_have_opposite_spins": true}, "structure": {"cell": {"a": 13.616, "b": 5.727, "c": 11.164, "beta": 100.71}, "sites": [["La", "4i", 0.1432, 0, 0.2585], ["La", "4i", 0.4298, 0, 0.2544], ["Ti", "2a", 0, 0, 0], ["Ti", "2b", 0, 0.5, 0], ["Ti", "2c", 0, 0, 0.5], ["Ti", "4e", 0.25, 0.25, 0], ["Si", "4i", 0.2038, 0, 0.7294], ["Si", "4i", 0.3608, 0, 0.544], ["O", "4i", 0.0901, 0, 0.6584], ["O", "4i", 0.1498, 0, 0.0214], ["O", "4i", 0.2806, 0, 0.6356], ["O", "4i", 0.3116, 0, 0.4031], ["O", "4i", 0.3592, 0, 0.0262], ["O", "8j", 0.0218, 0.2563, 0.1311], ["O", "8j", 0.0709, 0.2683, 0.4131], ["O", "8j", 0.2245, 0.2347, 0.8117]], "relaxed_in": "r²SCAN+U (U = 1.4 eV on Ti)", "starting_structure": "a calculated one from the Materials Project"}, "ground_state": {"method": "r²SCAN+U", "program": "our DFT code", "energy_above_hull_meV_per_atom": 0, "magnetic_order": "ferrimagnetic", "kind_of_order_is_decided_in_this_method": false}, "notes_on_the_results": {"notes": ["The remaining notes are on the crystal's structure and ground state.", "The magnetic order is undecided, since the lowest states are too close to rank with confidence.", "The electrons with a U may settle in several states, and this is the lowest that a search found in this cell."]}, "run_times": {"this_property": ["Our DFT code, r²SCAN+U single point with density of states (35 atoms, 90 k-points, 495-point k-mesh for the density of states, spin-polarised): 4.7 min on 16 vCPUs (AMD EPYC)."]}}